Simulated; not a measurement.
{"formula": "Cs3Ge2Cl7", "space_group": "I4/mmm", "property": "electric field gradients and quadrupole couplings", "method": {"name": "r²SCAN+rVV10", "program": "dft", "known_error": "In our tests on 74 crystals, 83 quadrupole couplings of various elements lay typically 10% from the measured ones, and within 25% four times in five, though small ones can be far off."}, "notes": ["The gradients are for atoms at rest. Vzz is the tensor's principal value of largest size. A coupling is the size of eQVzz/h, for the isotope's tabulated quadrupole moment Q (Stone, IAEA, INDC(NDS)-0833, 2021). A site's number counts its element's sites in the structure's order.", "The remaining notes are on the crystal's structure and ground state.", "The gap of a halide in r²SCAN+rVV10 is typically 25 to 35% too narrow, by our tests."], "values": {"sites": {"Cs1": {"Vzz_1e21_V_per_m2": 1.26, "asymmetry": 0.0, "isotope": "133Cs", "quadrupole_coupling_size_MHz": 0.105, "highest_NQR_line_MHz": 0.022}, "Cs2": {"Vzz_1e21_V_per_m2": -1.54, "asymmetry": 0.0, "isotope": "133Cs", "quadrupole_coupling_size_MHz": 0.127, "highest_NQR_line_MHz": 0.027}, "Ge": {"Vzz_1e21_V_per_m2": -0.197, "asymmetry": 0.0, "isotope": "73Ge", "quadrupole_coupling_size_MHz": 0.933, "highest_NQR_line_MHz": 0.156}, "Cl1": {"Vzz_1e21_V_per_m2": 11.5, "asymmetry": 0.0, "Vzz_axis": "along c (towards a neighbouring Ge)", "isotope": "35Cl", "quadrupole_coupling_size_MHz": 22.8, "highest_NQR_line_MHz": 11.4}, "Cl2": {"Vzz_1e21_V_per_m2": 7.28, "asymmetry": 0.0, "Vzz_axis": "along c (towards a neighbouring Ge)", "isotope": "35Cl", "quadrupole_coupling_size_MHz": 14.4, "highest_NQR_line_MHz": 7.19}, "Cl3": {"Vzz_1e21_V_per_m2": 12.9, "asymmetry": 0.05, "Vzz_axis": "at right angles to c (towards a neighbouring Ge)", "isotope": "35Cl", "quadrupole_coupling_size_MHz": 25.4, "highest_NQR_line_MHz": 12.7}}}, "structure": {"cell": {"a": 5.226, "c": 27.457}, "sites": [["Cs", "2a", 0, 0, 0], ["Cs", "4e", 0, 0, 0.1822], ["Ge", "4e", 0, 0, 0.4027], ["Cl", "2b", 0, 0, 0.5], ["Cl", "4e", 0, 0, 0.3075], ["Cl", "8g", 0, 0.5, 0.0953]], "relaxed_in": "r²SCAN+rVV10", "starting_structure": "a calculated one from the Alexandria database"}, "ground_state": {"method": "r²SCAN+rVV10", "program": "dft", "energy_above_hull_meV_per_atom": 18, "magnetic_order": "none"}, "notes_on_the_results": {"notes": ["By Löwdin's projections, Cl1's p orbital along the axis of Vzz holds 1.65 electrons, and the two across it 1.88 each on average; Cl2's p orbital along the axis of Vzz holds 1.71 electrons, and the two across it 1.87 each on average; Cl3's p orbital along the axis of Vzz holds 1.63 electrons, and the two across it 1.87 each on average. These counts move charge from anions to cations, so they compare only between sites with like neighbours, and to about 0.03 electron. In our tests such counts followed large changes of a gradient, but not always those of about 10%."]}, "run_times": {"this_property": ["r²SCAN+rVV10 single point with electric field gradients (12 atoms, 100 k-points): 25 s on 4 vCPUs (Intel Xeon).", "r²SCAN+rVV10 single point (12 atoms, 100 k-points): 36 s on 4 vCPUs (Intel Xeon).", "Together these used 4.1 vCPU-minutes."]}}